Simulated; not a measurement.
{"formula": "C18H24I2", "space_group": "P-1", "property": "band gap", "method": {"name": "HSE06, without phonons or spin–orbit coupling, but for the values that name the coupling", "program": "dft", "known_error": "In our tests on crystals of molecules or rare-gas atoms, HSE06's gap was 2 to 4.6 eV narrower than our G₀W₀'s and 3.8 narrower than one measured band gap, though 0.3 above one edge of absorption."}, "notes": ["HSE06's band edges were sought on its k-mesh, at points where the ground state's bands lie at or near their edges, and where its own levels pointed to a narrower gap. So a place that symmetry doesn't fix is usually taken from those bands, and is only rough.", "The change that spin–orbit coupling makes to the gap is from HSE06 made self-consistent with it.", "Coordinates of k are in the reciprocal axes of the conventional cell."], "structure": {"cell": {"a": 6.82, "b": 6.919, "c": 8.881, "alpha": 68.39, "beta": 75.41, "gamma": 79.01}, "sites": [["C", "2i", 0.0435, 0.3948, 0.2324], ["C", "2i", 0.0542, 0.2687, 0.4128], ["C", "2i", 0.09, 0.2895, 0.688], ["C", "2i", 0.0915, 0.4073, 0.5021], ["C", "2i", 0.1082, 0.8059, 0.2197], ["C", "2i", 0.1309, 0.4268, 0.7746], ["C", "2i", 0.244, 0.4868, 0.1406], ["C", "2i", 0.2825, 0.6271, 0.2262], ["C", "2i", 0.293, 0.5004, 0.4065], ["H", "2i", 0.0104, 0.2919, 0.1753], ["H", "2i", 0.0852, 0.8064, 0.5264], ["H", "2i", 0.0986, 0.8939, 0.0908], ["H", "2i", 0.1392, 0.9141, 0.2723], ["H", "2i", 0.1365, 0.3325, 0.9033], ["H", "2i", 0.1805, 0.1435, 0.4181], ["H", "2i", 0.2374, 0.5775, 0.0112], ["H", "2i", 0.2773, 0.49, 0.7181], ["H", "2i", 0.3337, 0.5991, 0.4629], ["H", "2i", 0.3696, 0.3613, 0.1409], ["H", "2i", 0.4143, 0.3703, 0.4117], ["H", "2i", 0.4253, 0.6966, 0.163], ["I", "2i", 0.3405, 0.0205, 0.7223]], "relaxed_in": "r²SCAN+rVV10", "starting_structure": "a measured one from the Crystallography Open Database"}, "values": {"band_gap_eV": 4.29, "gap_type": "indirect", "valence_top_at": "zone-boundary point k = (0.5, 0, 0)", "conduction_bottom_at": "zone-boundary point k = (0, 0, 0.5)", "least_direct_gap_eV": 4.46, "least_direct_gap_at": "near k = (−0.12, 0.09, 0.3)", "band_gap_with_spin_orbit_eV": 4.17, "least_direct_gap_with_spin_orbit_eV": 4.32}, "ground_state": {"method": "r²SCAN+rVV10", "program": "dft", "energy_above_hull_meV_per_atom": 66, "band_gap_eV": 3.45, "band_gap_with_spin_orbit_eV": 3.34, "magnetic_order": "none"}, "run_times": {"this_property": ["HSE06 single point with band energies, 2 runs (44 atoms): 19 s (12 k-points, bands at 3 k-points) and 23 s (18 k-points, bands at 8 k-points) on 16 vCPUs (AMD EPYC).", "HSE06+SOC single point with band energies (44 atoms, 12 k-points, bands at 3 k-points): 93 s on 16 vCPUs (AMD EPYC).", "Together these used 36 vCPU-minutes."]}}